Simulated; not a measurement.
{"formula": "Ca2Pt4AuGe3", "space_group": "P-4m2", "property": "relaxed structure and formation energy", "method": {"name": "r²SCAN", "program": "our DFT code", "known_error": "On alloys and other crystals with few anions or none in our tests, it missed measured formation enthalpies by 0.05 eV per atom and volumes by 1.5% on average. Its competing phases and elements may have used any of our builds. Put on one zero, their energies agreed within 0.13 meV per atom in nine of ten, but about one magnetic run in fifty ended in another state."}, "notes": ["The values with spin–orbit coupling rest on a further run, with no atom moved. All the others leave it out. In our tests on six compounds, our DFT code and VASP differed by 0.01 eV per atom on average in the coupling's effect on the formation energy.", "The hull is built from a list of measured and predicted phases of these elements, in the same method. Most of those were relaxed by a learned potential and then loosely by DFT, which in a few left the potential's cell as it was.", "In our tests the cohesive energies of 22 transition metals missed by 0.4 eV per atom on average, and a compound carries its elements' errors in proportion.", "The states at the Fermi level are averaged over about 0.1 eV.", "A label such as Pt1 counts that element's sites, in the structure's order.", "The formation energy is relative to fcc Ca, fcc Pt, fcc Au and diamond Ge.", "Our list of phases has no other structure of this formula, so none was compared."], "structure": {"cell": {"a": 4.181, "c": 10.899}, "sites": [["Ca", "2g", 0, 0.5, 0.2548], ["Pt", "1a", 0, 0, 0], ["Pt", "1b", 0.5, 0.5, 0], ["Pt", "2g", 0, 0.5, 0.6535], ["Au", "1c", 0.5, 0.5, 0.5], ["Ge", "1d", 0, 0, 0.5], ["Ge", "2g", 0, 0.5, 0.8715]], "relaxed_in": "r²SCAN", "before_relaxation": {"source": "a calculated one from the Alexandria database", "space_group": "P-4m2", "cell": {"a": 4.095, "c": 11.559}, "sites": [["Ca", "2g", 0, 0.5, 0.2553], ["Pt", "1a", 0, 0, 0], ["Pt", "1b", 0.5, 0.5, 0], ["Pt", "2g", 0, 0.5, 0.6609], ["Au", "1c", 0.5, 0.5, 0.5], ["Ge", "1d", 0, 0, 0.5], ["Ge", "2g", 0, 0.5, 0.8685]]}}, "values": {"formation_energy_eV_per_atom": -0.751, "energy_above_hull_meV_per_atom": 56, "cohesive_energy_eV_per_atom": 4.95, "band_gap_eV": 0.0, "states_at_fermi_level_per_eV_per_atom": 0.51, "unenhanced_sommerfeld_coefficient_mJ_per_K2_per_mol_of_atoms": 1.21, "density_g_per_cm3": 11.11, "volume_Å3_per_atom": 19.05, "magnetic_order": "none", "formation_energy_with_spin_orbit_eV_per_atom": -0.728, "band_gap_with_spin_orbit_eV": 0.0, "states_at_fermi_level_with_spin_orbit_per_eV_per_atom": 0.53, "dimensions_of_bonding": 3, "is_polar": false, "nearest_neighbours_Å": {"Pt–Ge": 2.38, "Pt–Au": 2.68, "Ca–Pt": 3.12}, "neighbours": {"Ca": "8 Pt (4 at 3.12 and 4 at 3.48 Å), 6 Ge (4 at 3.26 and 2 at 3.39 Å) and 2 Au at 3.39 Å", "Pt1 and Pt2": "4 Ge at 2.52 Å, 4 Pt at 2.96 Å and 4 Ca at 3.48 Å", "Pt3": "3 Ge (1 at 2.38 and 2 at 2.68 Å), 2 Au at 2.68 Å and 4 Ca at 3.12 Å", "Au": "4 Pt at 2.68 Å, 4 Ge at 2.96 Å and 4 Ca at 3.39 Å [distorted cuboctahedron]", "Ge1": "4 Pt at 2.68 Å, 4 Au at 2.96 Å and 4 Ca at 3.39 Å [distorted cuboctahedron]", "Ge2": "5 Pt (1 at 2.38 and 4 at 2.52 Å) and 4 Ca at 3.26 Å"}, "lowest_mixture_of_other_formulas": [{"formula": "CaPt2Ge2", "space_group": "P2_1/c", "share_of_atoms": 0.464, "formation_energy_eV_per_atom": -0.848, "structure_is_from": "OQMD"}, {"formula": "CaPt3Ge2", "space_group": "C2/m", "share_of_atoms": 0.343, "formation_energy_eV_per_atom": -0.8, "structure_is_from": "Alexandria"}, {"formula": "Ca2Au7", "space_group": "Cmcm", "share_of_atoms": 0.129, "formation_energy_eV_per_atom": -0.571, "structure_is_by_analogy": true}, {"formula": "CaPt2", "space_group": "Fd-3m", "share_of_atoms": 0.064, "formation_energy_eV_per_atom": -1.024, "structure_is_from": "the Materials Project"}], "energy_above_that_mixture_meV_per_atom": 56}, "notes_on_the_results": {"notes": ["DFT reaches this structure both by itself and after a learned potential has taken the relaxation's first steps. No distortion of lower symmetry was looked for, except any that an order of spins or orbitals brings, so the crystal may be unstable against one.", "No lower state came from starting with parallel or opposed spins."]}, "run_times": {"relaxation_and_ground_state": ["The learned potential PET-MAD, first guess at the structure, which DFT may not use (10 atoms): 11 s on 4 vCPUs (AMD EPYC).", "Our DFT code, r²SCAN single point, 10 runs (10 atoms): from 16 s (216 k-points, light settings) to 42 s (196 k-points, spin-polarised, light settings) on 4 vCPUs (Intel Xeon), summing to 4.5 min.", "Our DFT code, r²SCAN single point, 3 runs (20 atoms, spin-polarised, light settings): from 19 s (108 k-points) to 72 s (128 k-points) on 16 vCPUs, summing to 2.1 min.", "Our DFT code, r²SCAN relaxation, 3 runs (10 atoms): from 21 s (100 k-points, 2 steps) to 46 s (196 k-points, 6 steps) on 4 vCPUs (Intel Xeon), summing to 1.8 min.", "Our DFT code, r²SCAN relaxation (10 atoms, 432 k-points, 5 steps): 10 s on 16 vCPUs (AMD EPYC).", "Our DFT code, r²SCAN single point with band energies (10 atoms, 256 k-points, bands at 115 k-points): 20 s on 16 vCPUs (Intel Xeon).", "Our DFT code, r²SCAN single point with density of states (10 atoms, 147 k-points, 1,176-point k-mesh for the density of states): 46 s on 4 vCPUs (Intel Xeon).", "Our DFT code, r²SCAN+SOC single point with density of states (10 atoms, 147 k-points, 1,176-point k-mesh for the density of states): 27 s on 16 vCPUs (AMD EPYC).", "Together these used 78 vCPU-minutes."]}}